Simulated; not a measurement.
{"formula": "SbI3", "space_group": "R-3", "property": "point defect", "of": {"defect": "interstitial Sb"}, "method": {"name": "DD-RSH-CAM supercell at one k-point, with the atoms held where r²SCAN+rVV10 left them after a search in PBEsol, and corrected for its size", "program": "VASP 6.6.1, with our DFT code for the band gap and the permittivities, and pydefect 0.10.1 for the correction"}, "notes": ["Charges from +3 to −1 were calculated, in a supercell of 48 atoms whose images lie 13.3 Å apart. There, at one mean-value k-point, away from Γ, VASP relaxed 23 defect structures with PBEsol, and then, with r²SCAN+rVV10, the best at each charge that the defect held. A relaxation stops, often at its first step in the second functional, once it is predicted to gain under 4 meV more in the first or 8 meV in the second, and that gain is counted. One that runs out of steps may have up to 50 meV left. The size correction (after Kumagai and Oba) uses a static permittivity of 7 to 22 by axis.", "Only the nearest neighbours are listed, so longer bonds may be left out.", "The remaining notes are on the crystal's structure and ground state.", "The gap of a halide in r²SCAN+rVV10 is typically 25 to 35% too narrow, by our tests.", "With spin–orbit coupling a gap in r²SCAN+rVV10 is usually too narrow, so it needn't be nearer the real one than the gap without."], "caution": "Some of these results are doubtful; see the notes after them.", "structure": {"cell": {"a": 7.424, "c": 20.703}, "sites": [["Sb", "6c", 0, 0, 0.1683], ["I", "18f", 0.0058, 0.3366, 0.919]], "relaxed_in": "r²SCAN+rVV10", "starting_structure": "a measured one from the Crystallography Open Database"}, "values": {"host_band_gap_eV": 2.93, "stable_charges": [3, -1], "further_charges_may_be_stable": true, "transition_levels": [{"charges": "+3/-1", "above_valence_band_eV": 1.34, "below_conduction_band_eV": 1.59}]}, "ground_state": {"method": "r²SCAN+rVV10", "program": "our DFT code", "energy_above_hull_meV_per_atom": 0, "magnetic_order": "none"}, "notes_on_the_results": {"notes": ["VASP then ran DD-RSH-CAM on five of the defect's structures and on the perfect cell, with the atoms held. Those are the states that were stable in r²SCAN or might become so, and the hybrid hasn't tested any other charge. The valence-band top is the perfect cell's highest level, moved by r²SCAN's step from its k-point to the true top, and the gap of 2.9 eV is DD-RSH-CAM's by our DFT code. These values leave out spin–orbit coupling, which narrows the ground state's gap by 0.41 eV. DD-RSH-CAM's share of exact exchange falls from 100% at short range to 15% at long range, which is the inverse of the crystal's electronic permittivity, and is half way between at 0.4 Å.", "As the Fermi level rises through the gap, the defect's charge goes from +3 to −1. (+3/−1) lies 1.34 eV above the valence-band top and 1.59 eV below the conduction-band bottom. It takes more than one electron at once (negative U), and there the charge +2 lies 0.50 eV higher, +1 lies 0.43 eV higher and 0 lies 0.48 eV higher.", "Counting from the valence-band top, the study from r²SCAN+rVV10's energies, in HSE06's gap of 2.6 eV, has (+3/−1) at 1.27 eV. That puts (+3/−1) 1.34 eV below HSE06's conduction-band bottom.", "At a charge of +3, it has 6 I at 3.08 Å. At a charge of −1, it has 1 I at 2.68 Å and 2 Sb at 2.90 Å, and one I atom has moved 1.7 Å away from it.", "At a charge of 0, DD-RSH-CAM leaves a force of 0.8 eV/Å, net of any in the perfect cell, on an atom of a localised state that misses being stable by 0.48 eV, so that state might gain up to some tenths of an eV by relaxing.", "At a charge of −1 at least one starting structure didn't settle, or rearranged the whole cell, and is left out. The search stops at a charge of +3, though the defect has more electrons to lose. So a level may be missing where the Fermi level is low."], "on_the_method": {"known_error": "This sort of defect wasn't checked systematically, but donors' levels deeper than 0.1 eV were 0.4 eV from measured ones on average, and anion vacancies' 0.2 eV."}}, "run_times": {"this_property": ["Our DFT code, r²SCAN DFPT permittivity and Born charges with their ground state (8 atoms, 4×4×4 k-mesh, further k-points of its own for the field's response): 14 s on 16 vCPUs (AMD EPYC).", "Our DFT code, RPA@r²SCAN dielectric matrix at one q-point with its ground state (8 atoms, 4 k-points, 1,374 empty bands, 150 eV screening cutoff): 49 s on 16 vCPUs (Intel Xeon).", "Our DFT code, DD-RSH-CAM single point (8 atoms, 3×3×3 k-mesh): 33 s on 16 vCPUs (Intel Xeon).", "Our DFT code, DD-RSH-CAM's screened stand-in single point with band energies (8 atoms, 3×3×3 k-mesh, bands at 6 k-points): 2.5 min on 16 vCPUs (Intel Xeon).", "Our DFT code, r²SCAN single point, 2 runs (8 atoms): 9 s (3×3×3 k-mesh) and 13 s (5×5×5 k-mesh) on 4 vCPUs (AMD EPYC).", "Our DFT code, r²SCAN single point with band energies, 3 runs (8 atoms, 3×3×3 k-mesh): from 11 s (bands at 15 k-points) to 17 s (bands at 51 k-points) on 4 vCPUs (AMD EPYC), summing to 43 s.", "Our DFT code, HSE06 single point with band energies (8 atoms, 3×3×3 k-mesh, bands at 6 k-points): 50 s on 16 vCPUs (AMD EPYC).", "Our DFT code, r²SCAN single point with band energies (8 atoms, 4×4×4 k-mesh, bands at 4 k-points): 12 s on 4 vCPUs (AMD EPYC).", "Our DFT code, r²SCAN DFPT Γ-point phonons, permittivity and Born charges with their ground state (8 atoms, 4×4×4 k-mesh, further k-points of its own for the field's response): 23 s on 16 vCPUs (AMD EPYC).", "pydefect, finite-size charge corrections, 29 runs: 2 to 3 s each on 4 vCPUs, summing to 59 s.", "Its runs, timed or not, include those on the perfect crystal, and the semilocal search for the defect's structures."]}}